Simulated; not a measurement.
{"formula": "AgAl", "space_group": "Pmmn", "property": "optical response and colour of a metal", "method": {"name": "r²SCAN", "program": "dft", "known_error": "In our tests on 21 metals, its reflectance near 633 nm missed the measured one by 4 percentage points in the median, but by 19 to 28 in copper, TiN and AuAl₂, and in an earlier test by 38 in VN."}, "notes": ["The spectrum is that of independent particles, without local fields or spin–orbit coupling. The free electrons' damping isn't calculated, but taken as 0.1 eV. The transitions between bands are smeared by 0.1 eV, and their lifetimes, which would smooth peaks and dips, are left out.", "A reflectance is a flat surface's at normal incidence, and the colour is that of its mirror reflection in daylight. They and ε are means over polarisations. The film is free-standing and has that mean ε, and the sunlight is AM1.5G. The sphere is far smaller than the wavelength, and a value for a range is a mean over photon energy.", "r²SCAN puts the filled d bands of Ag too high, so any transitions from them begin too low, in a true metal by some tenths of an eV.", "The lowest plasmon is taken as the first energy at which ε₁ rises through zero with an ε₂ under 2, or under 5 if that zero is sharp. The strongest peak of energy loss can lie far higher. Over 8 eV ε₁ often grazes zero, so the plasmon can be many eV wide, and another zero could have counted. Its energy hasn't been tested against measurement."], "structure": {"origin_choice": 2, "cell": {"a": 2.902, "b": 4.719, "c": 4.765}, "sites": [["Ag", "2a", 0.25, 0.25, 0.1036], ["Al", "2b", 0.25, 0.75, 0.4061]], "relaxed_in": "r²SCAN", "starting_structure": "a calculated one from the Alexandria database"}, "values": {"unscreened_plasma_energy_of_free_electrons_eV": 6.09, "least_unscreened_plasma_energy_over_polarisations_eV": 5.49, "polarisation_of_plasmon_and_onset": "along c", "lowest_plasmon_eV": 13.4, "interband_onset_eV": null, "reflectance_percent": {"450 nm": 73, "550 nm": 70, "633 nm": 68, "650 nm": 68}, "permittivity_at_633_nm": {"ε1": -13, "ε2": 32}, "interband_ε2": {"0.5 eV": 42, "0.75 eV": 37, "1 eV": 51, "1.25 eV": 55, "1.5 eV": 46, "2 eV": 31, "3 eV": 15, "5 eV": 3.2}, "plasmonic_quality_−ε1/ε2_at_633_nm": 0.42, "colour_CIELAB": {"L*": 87, "a*": -1, "b*": -2, "C*": 3}, "sunlight_absorbed_by_an_opaque_piece_percent": 29, "daylight_through_a_10_nm_film_percent": 13, "width_of_hyperbolic_range_eV": 0.0, "absorption_of_a_small_sphere_in_water_um2_per_um3": {"400 to 700 nm": 8.3, "700 to 1350 nm": 3.2}, "mean_interband_ε2_from_800_to_2500_nm": 47}, "ground_state": {"method": "r²SCAN", "program": "dft", "energy_above_hull_meV_per_atom": 0, "magnetic_order": "none"}, "notes_on_the_results": {"notes": ["The DFT code found the electrons' ground state again for the spectrum, with its own PAW datasets, at the structure that an earlier build had relaxed. The spectrum's ε₁ includes, at each photon energy, the part from the empty bands above those that are summed, and from the atoms' cores where their datasets allow that.", "The free electrons' plasma energy is 6.09 eV (5.5 along a, 6.3 along b and 6.4 along c). The plasmon is given for light polarised along c, where the crystal conducts best. That polarisation's ε₁ first rises through zero at 1.78 eV, but with an ε₂ of 21 that is too damped to count as a plasmon. The lowest zero that is sharp, or has little loss, is the plasmon at 13.40 eV.", "Up to 8 eV, the mean ε₂ of the transitions between bands has a local peak of 55 at 1.2 eV. For light polarised along c, the ε₂ of the transitions between bands is already over 1 at 0.3 eV, the lowest energy that is looked at, so no onset is given. A clear window, in which it stays under 1 just above the plasmon, is looked for only where the plasmon lies under 5 eV.", "At 633 nm, by axis, ε is −18 + 46i along a, −26 + 27i along b and 3.4 + 22i along c. Depending on the polarisation, it reflects 73% along a, 78% along b and 53% along c, a contrast of 25 points.", "The absorption of a small sphere of it in water has no strong, clear peak between 0.5 and 5 eV, but rises to 172 μm² per μm³ by 5 eV. The sphere's plasmon needs ε₁ near −3.5 and a small ε₂.", "From 0.72 eV to 1.46 eV, ε₁ is negative for one polarisation and positive for another, and that is the widest of several such stretches. But to count as hyperbolic it has to be larger in size than ε₂ in both, and no such range is 0.05 eV wide. Within that stretch it comes nearest at 1.01 eV, where ε is 20 + 48i along a, 2.4 + 90i along b and −23 + 26i along c."]}, "run_times": {"this_property": ["r²SCAN single point with independent-particle optics (4 atoms, 882 k-points, 23 empty bands, k·p interpolation between 441 of the k-points): 14 s on 16 vCPUs (Intel Xeon)."]}}